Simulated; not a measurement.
{"step": "SiHI3* → SiHI2* + I*", "face": "IrSi(011)", "about": "Part of a network of reactions for the thermal atomic layer deposition of IrSi on itself. The slab was cut from the crystal at rev-vdW-DF2's lattice (a = 5.556, b = 3.295, c = 6.265 Å), and is 7.4 Å thick, with its lowest 50% of atoms held and Si outermost. In rev-vdW-DF2 it had the lowest surface energy, by only 1 to 3%, of 38 endings of 9 low-index faces that aren't polar, each in its smallest cell, at chemical potentials midway between those of the film's equilibria with its two neighbouring solids. In rev-vdW-DF2's tests of this slab with Cl, CO and an adatom, a finer k-mesh than the energies' moved an energy of adsorption by up to 0.03 eV (1.6%), and more held layers by 0.07 eV (4.1%), where the percentages are of those energies' mean size.", "method": "Plane-wave PAW DFT in our DFT code. rev-vdW-DF2 made the structures and vibrations, from starts that learned potentials proposed, and r²SCAN+rVV10, optB88-vdW and RPBE are single points on those structures. optB88-vdW is close kin to rev-vdW-DF2, so their agreement shows little, and RPBE has no dispersion, so it binds large fragments too weakly. A star marks what is adsorbed. Each fragment is alone in its cell on a clean face, where a film that grows is crowded and rough. Energies are electronic, with no zero-point energy unless they say so. The slab is Ir48Si48, with its lowest 48 atoms held, in a cell of 1.57 nm² by 25 Å, with a dipole correction. Its k-mesh is 2×2 shifted for structures and 2×2 shifted for energies, which are extrapolated from a Gaussian smearing of 0.2 eV. Each energy had a search for lower electronic states. rev-vdW-DF2's also tested for a magnet, and the other methods have spin only where it found one. Wavenumbers are with the slab held still, so by the reduced mass the stretch of a bond to one of its atoms is too low, by up to about half where that atom is much the lighter. Reactants and products are each at their lowest found, and apart, from runs that aren't among those timed here. For a metal complex that any cycle doses, a whole silane, H2, O2, O3 and N2O, that is only among the forms in which it lands from the gas. Free molecules and solids were relaxed in rev-vdW-DF2 too, in cells and meshes of their own, and each method has one cutoff for them and the slab. Atoms count as bonded within 1.22 times the sum of their covalent radii plus 0.1 Å, and hollows of different stacking aren't told apart.", "search": "The learned potential PET-MAD began 18 scans and 40 guesses with the bonds half made, and refined the lowest, which it also tried at 24 other places. Another learned potential climbed from 32 copies of the lowest tops. DFT tried 3 of the lowest paths, and a lower one may exist. Moves between sites and conformers are taken to be faster than the step. One calculator jumped between all these structures, which is the likely cause of any warning on its trajectory's energy.", "known_errors": ["Against 15 barriers of small molecules on Ru, Rh, Ir and NiAl, derived from measurements (three are those of functionals that match molecular beams, one of them RPBE), the mean absolute error was 0.41 eV (46% of the mean size) in rev-vdW-DF2, 0.50 (55%) in r²SCAN+rVV10, 0.35 (39%) in optB88-vdW and 0.16 (18%) in RPBE. On average rev-vdW-DF2 put the 7 from the gas 0.56 eV (77%) too low, the 5 splittings on the surface 0.29 eV (31%) too low and the 3 recombinations 0.28 eV (22%) too high. In rev-vdW-DF2, 29 differences between them of over 0.2 eV (0.87 on average) were 58% off, and 86% had the right sign. So rev-vdW-DF2 missed our pass mark (0.2 eV and 25%, with differences under 50% off and 85% right in sign). RPBE met it. Trends between faces are barely tested. No measured case had a halogen, a precursor or a large ligand, or was on Mo or a silicide.", "A random 162 steps were searched again on PET-MAD alone, about three times as hard and from another seed. In rev-vdW-DF2 its top was over 0.1 eV lower (about 14% of a typical barrier) in 24, and that much higher in 11. Only 10 of the lower ones were converged saddles that lead to the products, and those were at most 0.5 eV lower.", "As a test of the program alone, VASP made r²SCAN+rVV10 single points on the same structures for 1099 steps of smaller fragments without spin. Its barriers differed from our DFT code's by a mean 0.004 eV (0.6% of their mean size), and by at most 0.03."], "outcome": "The top is a saddle that was converged on DFT's forces, with a negative curvature along its mode. DFT relaxations from its two sides gave the structures before and after it. Those could stop at 0.05 eV/Å, so either may be a shelf and no true minimum. The Si–I distance is already 3.34 Å in the minimum before this saddle, which is past what counts as a bond. DFT also followed that first stretch, and its top lies 0.13 eV lower in rev-vdW-DF2.", "top_above_the_free_molecule_eV": {"rev-vdW-DF2": -0.73, "r²SCAN+rVV10": -0.69, "optB88-vdW": -0.8, "RPBE": 0.78, "range": "1.58 eV, 211% of their mean size (0.11 eV without RPBE)", "signs": "differ, but only by RPBE's"}, "rates": {"about": "By transition-state theory, at kT/h over the highest in free energy of the top and the two sides, with no tunnelling, diffusion or count of equivalent paths. Where two fragments meet, a constant is per site, and is to be multiplied by both coverages. The adsorbate's atoms vibrate harmonically on a rigid slab, with imaginary modes and those under 50 cm⁻¹ raised to that, which understates the entropy of what is loosely bound.", "°C": [200, 300, 400], "backward": {"rev-vdW-DF2_zero_point_change_to_the_top_eV": -0.02, "rev-vdW-DF2_prefactor_over_the_top_at_300_°C_per_s": "1.0e+13", "log10_rate_constant_per_s": {"rev-vdW-DF2": [-9.7, -5.7, -2.9], "r²SCAN+rVV10": [-14.3, -9.5, -6.1], "optB88-vdW": [-8.1, -4.4, -1.8], "RPBE": [-12.3, -7.9, -4.7], "range": [6.2, 5.1, 4.3], "range_without_RPBE": [6.2, 5.1, 4.3]}}}, "in_rev-vdW-DF2": {"apart": {"I*": "I to 1 Si", "SiHI2*": "Si to 2 Ir; H to 1 Ir; I to 1 Si"}, "along_the_path": {"before": {"eV_against_the_top_on_the_structures_mesh": -0.24, "parting_Si2–I4_Å": 3.34, "bonded": "I to 1 Si (×2); I to 2 Ir and 1 Si"}, "top": {"eV_against_the_top_on_the_structures_mesh": 0.0, "parting_Si2–I4_Å": 3.66, "bonded": "I to 1 Si; I to 2 Ir and 1 Si; I to 1 Ir and 1 Si"}, "after": {"eV_against_the_top_on_the_structures_mesh": -1.39, "parting_Si2–I4_Å": 5.67, "bonded": "I to 1 Si (×2); Si to 1 Si; I to 1 Ir"}}, "at_the_top": {"bonds_to_the_slab_Å": {"I1–Si(s)": [2.7], "I4–Ir(s)": [2.81, 2.82], "I4–Si(s)": [3.02], "I5–Si(s)": [2.9], "I5–Ir(s)": [3.13]}, "own_bonds_Å": {"I1–Si2": 2.67, "Si2–H3": 1.54, "Si2–I5": 2.7}, "bader_charge_e": -0.36, "bader_charges_e": {"I1": -0.35, "Si2": 1.01, "H3": -0.65, "I4": -0.12, "I5": -0.25}, "work_function_eV": {"clean": 4.95, "with_it": 4.71}, "d_band_centre_of_the_bonded_atoms_when_clean_eV": -2.1, "largest_move_of_a_slab_atom_Å": 0.18, "wavenumbers_cm-1": "23i 29 38 57 59 64 65 79 87 111 213 238 566 599 1945", "structure_Å": "I1 0.00 0.00 2.80; Si2 -1.16 -2.22 3.74; H3 -0.07 -2.31 4.81; I4 -3.90 -0.81 1.75; I5 0.29 -3.87 2.17; Si(s) -0.33 -0.42 0.15; Ir(s) -4.38 0.29 -0.79; Ir(s) -2.33 -1.64 -0.43; Si(s) -6.35 -0.91 -0.01; Ir(s) 0.28 -2.66 -0.71; Si(s) -1.66 -3.90 0.03"}}, "notes": ["SiHI3* has no energy, as it relaxed to SiI2* + H* + I*."], "doubts": ["Some of these results are doubtful; see the notes after them."], "notes_on_the_results": {"doubts": ["On PET-MAD the molecule broke as it landed in 21 of 112 tries, so it probably also has a faster way to split than this one."]}, "run_times": ["a search for a fragment's poses with the learned potential PET-MAD (101 atoms): 682 s on 16 vCPUs (AMD EPYC).", "a search for a step's saddles with the learned potential PET-MAD (101 atoms): 2,352 s on 16 vCPUs (Intel Xeon).", "rev-vdW-DF2 search for a saddle and its ends in our DFT code, with the learned potential PET-MAD choosing the steps, 3 runs (101 atoms): 850 to 3,615 s each on 16 vCPUs (Intel Xeon).", "rev-vdW-DF2 relaxation of a slab in our DFT code (96 atoms): 55 s on 16 vCPUs (AMD EPYC).", "rev-vdW-DF2 single point on a slab in our DFT code, with a search for lower electronic states, 3 runs (96 to 101 atoms): 29 to 421 s each on 16 vCPUs (AMD EPYC).", "r²SCAN+rVV10 single point on a slab in our DFT code, with a search for lower electronic states, 2 runs (96 to 101 atoms): 116 to 168 s each on 16 vCPUs (AMD EPYC).", "optB88-vdW single point on a slab in our DFT code, with a search for lower electronic states, 2 runs (96 to 101 atoms): 31 to 58 s each on 16 vCPUs (AMD EPYC).", "RPBE single point on a slab in our DFT code, with a search for lower electronic states, 2 runs (96 to 101 atoms): 21 to 29 s each on 16 vCPUs (AMD EPYC).", "searches for saddles and their ends with a learned potential, and not DFT (101 atoms): 10 s on one shared H100.", "rev-vdW-DF2 force constants of an adsorbate by finite differences in our DFT code (101 atoms): 985 s on 16 vCPUs (Intel Xeon)."]}